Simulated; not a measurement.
{"formula": "WRu3", "space_group": "Pmmn", "property": "shifts of the vibrations at Γ with pressure", "method": {"name": "harmonic modes at Γ, from force constants by perturbation theory in r²SCAN, in cells with 2% less and more volume, with the shape and atoms relaxed", "program": "The DFT code, with our own scripts for the modes and their slopes", "known_error": "In our only test on a metal, Sb, the slope was nearly twice the measured one, while in 14 insulators without moments, half of 62 measured slopes, all under 10 cm⁻¹ per GPa, were met within 0.4."}, "notes": ["A Grüneisen parameter is −d ln ν/d ln V, and a slope is that times the frequency over the bulk modulus, both at zero pressure and 0 K.", "In our tests, two codes' Grüneisen parameters differed by up to 0.15 for lines above 170 cm⁻¹, and mostly by up to 0.4 for those from 90 to 150, and none under 90 was compared. For a line near 90 cm⁻¹ that pressure softens fast, they were −5.9 and −4.4.", "In our tests on 20 non-magnetic metals in r²SCAN, 1.5 times the k-points along each axis changed the highest line's Grüneisen parameter by 3% or less in 18, and by 10 and 14% in the other two.", "The k-points can move a metal's low modes far: in our tests a denser mesh raised one by half in one metal, and made a large imaginary one real in another.", "The values leave out spin–orbit coupling."], "caution": "Some of these results are doubtful; see the notes after them.", "structure": {"origin_choice": 2, "cell": {"a": 4.334, "b": 5.476, "c": 4.739}, "sites": [["W", "2a", 0.25, 0.25, 0.1626], ["Ru", "2b", 0.25, 0.75, 0.1683], ["Ru", "4e", 0.25, 0.0001, 0.6669]], "relaxed_in": "r²SCAN", "starting_structure": "a calculated one from the Alexandria database"}, "values": {"highest_mode_slope_cm-1_per_GPa": 1.5, "highest_mode_gruneisen_parameter": 2.14, "least_gruneisen_parameter_of_modes_from_50_cm-1": 1.8, "modes": [{"frequency_cm-1": 107, "symmetry": "B2g", "allowed_in": "Raman", "gruneisen_parameter": 3.2, "slope_cm-1_per_GPa": 1.0, "kinetic_energy_and_motion": "W 93%"}, {"frequency_cm-1": 111, "symmetry": "B3g", "allowed_in": "Raman", "gruneisen_parameter": 2.1, "slope_cm-1_per_GPa": 0.7, "kinetic_energy_and_motion": "W 68%, Ru 32%"}, {"frequency_cm-1": 129, "symmetry": "Ag", "allowed_in": "Raman", "gruneisen_parameter": 2.3, "slope_cm-1_per_GPa": 0.9, "kinetic_energy_and_motion": "W 96%"}, {"frequency_cm-1": 155, "symmetry": "B3g", "allowed_in": "Raman", "gruneisen_parameter": 1.8, "slope_cm-1_per_GPa": 0.8, "kinetic_energy_and_motion": "Ru 86%"}, {"frequency_cm-1": 159, "symmetry": "B1u", "allowed_in": "infrared", "gruneisen_parameter": 2.9, "slope_cm-1_per_GPa": 1.4, "kinetic_energy_and_motion": "W 59%, Ru 41%"}, {"frequency_cm-1": 159, "symmetry": "B3u", "allowed_in": "infrared", "gruneisen_parameter": 2.8, "slope_cm-1_per_GPa": 1.3, "kinetic_energy_and_motion": "W 62%, Ru 38%"}, {"frequency_cm-1": 161, "symmetry": "B2u", "allowed_in": "infrared", "gruneisen_parameter": 2.6, "slope_cm-1_per_GPa": 1.3, "kinetic_energy_and_motion": "W 54%, Ru 46%"}, {"frequency_cm-1": 162, "symmetry": "B2g", "allowed_in": "Raman", "gruneisen_parameter": 2.0, "slope_cm-1_per_GPa": 1.0, "kinetic_energy_and_motion": "Ru 94%"}, {"frequency_cm-1": 171, "symmetry": "B1g", "allowed_in": "Raman", "gruneisen_parameter": 3.2, "slope_cm-1_per_GPa": 1.6, "kinetic_energy_and_motion": "Ru 100%"}, {"frequency_cm-1": 172, "symmetry": "Au", "allowed_in": "neither Raman nor infrared", "gruneisen_parameter": 1.81, "slope_cm-1_per_GPa": 0.9, "kinetic_energy_and_motion": "Ru 100%"}, {"frequency_cm-1": 175, "symmetry": "Ag", "allowed_in": "Raman", "gruneisen_parameter": 2.11, "slope_cm-1_per_GPa": 1.1, "kinetic_energy_and_motion": "Ru 97%"}, {"frequency_cm-1": 182, "symmetry": "B3g", "allowed_in": "Raman", "gruneisen_parameter": 2.99, "slope_cm-1_per_GPa": 1.6, "kinetic_energy_and_motion": "Ru 82%, W 18%"}, {"frequency_cm-1": 187, "symmetry": "B2u", "allowed_in": "infrared", "gruneisen_parameter": 2.19, "slope_cm-1_per_GPa": 1.2, "kinetic_energy_and_motion": "Ru 92%"}, {"frequency_cm-1": 194, "symmetry": "B2u", "allowed_in": "infrared", "gruneisen_parameter": 2.48, "slope_cm-1_per_GPa": 1.5, "kinetic_energy_and_motion": "Ru 100%"}, {"frequency_cm-1": 196, "symmetry": "B3g", "allowed_in": "Raman", "gruneisen_parameter": 2.26, "slope_cm-1_per_GPa": 1.3, "kinetic_energy_and_motion": "Ru 100%"}, {"frequency_cm-1": 202, "symmetry": "Ag", "allowed_in": "Raman", "gruneisen_parameter": 2.83, "slope_cm-1_per_GPa": 1.7, "kinetic_energy_and_motion": "Ru 99%"}, {"frequency_cm-1": 213, "symmetry": "B3u", "allowed_in": "infrared", "gruneisen_parameter": 2.39, "slope_cm-1_per_GPa": 1.5, "kinetic_energy_and_motion": "Ru 100%"}, {"frequency_cm-1": 217, "symmetry": "B1u", "allowed_in": "infrared", "gruneisen_parameter": 2.31, "slope_cm-1_per_GPa": 1.5, "kinetic_energy_and_motion": "Ru 99%"}, {"frequency_cm-1": 220, "symmetry": "B2g", "allowed_in": "Raman", "gruneisen_parameter": 3.04, "slope_cm-1_per_GPa": 2.0, "kinetic_energy_and_motion": "Ru 98%"}, {"frequency_cm-1": 233, "symmetry": "B1u", "allowed_in": "infrared", "gruneisen_parameter": 2.45, "slope_cm-1_per_GPa": 1.7, "kinetic_energy_and_motion": "Ru 97%"}, {"frequency_cm-1": 235, "symmetry": "Ag", "allowed_in": "Raman", "gruneisen_parameter": 2.14, "slope_cm-1_per_GPa": 1.5, "kinetic_energy_and_motion": "Ru 100%"}], "bulk_modulus_GPa": 332, "percent_change_of_axes_for_1_percent_of_volume": {"a": 0.3, "b": 0.35, "c": 0.35}}, "ground_state": {"method": "r²SCAN", "program": "dft", "energy_above_hull_meV_per_atom": 16, "magnetic_order": "none"}, "notes_on_the_results": {"notes": ["If it's really a metal, free electrons largely hide the infrared lines.", "A separate calculation of its harmonic spectrum, by frozen waves, found no imaginary mode at its own wavevectors.", "The remaining notes are on the crystal's structure and ground state.", "The crystal lies 16 meV per atom above another structure of this formula, one from the Materials Project in space group P6_3/mmc."]}, "run_times": {"this_property": ["r²SCAN relaxation in a fixed cell, 8 runs (8 atoms, 784 k-points): from 8 s (1 step) to 26 s (4 steps) on 16 vCPUs, summing to 1.8 min.", "r²SCAN DFPT Γ-point phonons with their ground state, 3 runs (8 atoms, 784 k-points): 5.8 to 9.2 min each on 16 vCPUs, summing to 23 min.", "Together these used 6.6 vCPU-hours."]}}